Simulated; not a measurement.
{"formula": "Mg8PtIn5", "space_group": "I-4m2", "property": "Bader charges", "method": {"name": "r²SCAN, with Bader's analysis of the density", "program": "our DFT code", "known_error": "In our tests on over 100 crystals, our DFT code's and VASP's mean charges of an element differed by 0.01 e in the median, and by about 0.3 e at most, in perchlorates, where our DFT code's match a calculation with all the electrons."}, "notes": ["Sites are numbered by element in the order of the structure's list, and are given only where an element's atoms differ by 0.05 e or more.", "A Bader charge is not an oxidation state: in a salt it's usually smaller, and in an alloy it also counts how the atoms share the space.", "Our own script averages the atoms' charges, and gives any maximum of the density on a bond between two like atoms of a non-metal or metalloid to those atoms.", "Electrons between the atoms, as in an electride, count as an atom's unless the density has a maximum there.", "The values leave out spin–orbit coupling."], "values": {"mean_charges_e": {"Mg": 1.42, "Pt": -3.92, "In": -1.49}, "charges_of_unlike_sites_e": {"In1": -1.33, "In2": -1.53}, "mean_basin_volumes_Å3": {"Mg": 8.3, "Pt": 48.7, "In": 39.8}}, "structure": {"cell": {"a": 9.195, "c": 7.422}, "sites": [["Mg", "8g", 0.2072, 0.2072, 0], ["Mg", "8i", 0.1694, 0, 0.6846], ["Pt", "2a", 0, 0, 0], ["In", "2c", 0, 0.5, 0.25], ["In", "8i", 0.2826, 0, 0.3144]], "relaxed_in": "r²SCAN", "starting_structure": "a calculated one from the Alexandria database"}, "ground_state": {"method": "r²SCAN", "program": "our DFT code", "energy_above_hull_meV_per_atom": 64, "magnetic_order": "none"}, "run_times": {"this_property": ["Our DFT code, r²SCAN single point with Bader charges (14 atoms, 7×7×7 k-mesh): 58 s on 4 vCPUs (Intel Xeon)."]}}